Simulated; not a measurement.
{"material": "amorphous Sb₄₀As₂₁Si₉Se₃₀", "nominal_atomic_percent": {"As": 21.0, "Sb": 40.0, "Se": 30.0, "Si": 9.0}, "how_its_cells_were_made": "A learned potential (a NEP) cooled 6 melts of about 100 atoms (starting temperature 1200 K) at 0.7 K/ps, under 0.3 GPa, and another, PET-MAD, annealed them. VASP, in r²SCAN+rVV10 without spin, then relaxed each glass's atoms and volume at 0 K. The melts were cooled under a load, which was chosen to bring six trial glasses near their measured densities. So fast a quench leaves more disorder than a real glass has, and the composition may really crystallise or unmix.", "cell": "Number 2 of 6. One cell's values scatter about the glass's.", "atoms_in_the_cell": {"As": 21, "Sb": 41, "Se": 31, "Si": 9}, "structure": {"method": "A learned potential's quench, last relaxed in r²SCAN+rVV10 by our DFT code.", "cubic_cell_side_angstrom": 14.473, "positions_angstrom": {"As": [[14.43, 10.55, 14.27], [13.1, 8.27, 6.96], [7.56, 2.9, 11.66], [6.65, 2.84, 13.97], [11.83, 3.42, 7.15], [5.79, 1.69, 10.39], [11.02, 5.29, 5.72], [11.04, 5.84, 9.7], [2.91, 8.24, 14.28], [14.11, 5.26, 8.53], [7.16, 6.3, 10.02], [6.5, 9.22, 12.37], [1.35, 9.25, 12.68], [9.01, 13.92, 10.03], [9.27, 6.14, 11.34], [13.2, 6.46, 5.22], [0.19, 4.75, 6.23], [8.63, 9.36, 13.56], [9.29, 1.13, 11.8], [10.19, 3.65, 8.95], [1.51, 14.01, 3.02]], "Sb": [[3.07, 11.08, 11.75], [2.2, 14.23, 10.2], [10.81, 13.12, 13.78], [8.8, 2.21, 4.45], [10.18, 7.19, 7.53], [7.88, 0.06, 7.67], [11.53, 2.29, 10.86], [1.75, 6.62, 9.35], [6.49, 13.23, 12.56], [3.93, 3.59, 10.49], [2.82, 1.74, 2.22], [8.91, 11.71, 12.14], [2.26, 2.72, 12.68], [11.01, 4.09, 2.16], [2.22, 2.22, 8.59], [2.1, 11.71, 6.17], [2.43, 0.0, 5.47], [11.6, 14.28, 9.36], [7.02, 2.74, 8.15], [6.83, 8.96, 9.62], [12.87, 0.37, 4.33], [14.18, 0.48, 11.92], [7.41, 14.13, 4.48], [3.93, 0.89, 14.15], [2.18, 13.1, 14.06], [10.2, 1.36, 2.09], [5.41, 4.55, 5.07], [0.95, 9.85, 2.25], [5.16, 11.01, 13.8], [0.4, 12.74, 8.4], [14.13, 14.28, 0.28], [13.44, 3.04, 3.41], [7.89, 0.59, 0.45], [5.05, 13.74, 8.48], [3.0, 11.98, 2.17], [10.77, 1.11, 6.23], [12.62, 12.57, 11.52], [0.37, 2.51, 0.94], [4.65, 7.24, 12.43], [6.08, 10.93, 4.71], [1.16, 8.95, 7.63]], "Se": [[0.22, 10.54, 9.74], [1.87, 8.06, 5.04], [5.92, 12.08, 10.24], [7.46, 10.13, 2.52], [3.04, 4.71, 4.11], [0.05, 6.12, 12.72], [11.59, 11.65, 6.63], [10.65, 9.3, 4.21], [6.11, 3.46, 2.79], [3.36, 4.59, 14.2], [5.48, 6.99, 1.52], [8.01, 10.9, 6.54], [11.12, 10.98, 0.82], [5.48, 8.41, 4.99], [9.56, 12.84, 3.66], [6.1, 14.34, 2.21], [0.04, 3.17, 9.67], [5.18, 2.24, 6.3], [3.57, 5.85, 7.62], [12.05, 8.96, 11.92], [8.15, 4.69, 0.07], [3.86, 8.75, 10.45], [11.99, 4.12, 14.2], [13.9, 11.21, 3.96], [11.72, 7.57, 0.87], [8.38, 6.51, 3.37], [0.11, 0.89, 6.27], [0.41, 6.0, 1.73], [9.43, 9.49, 9.65], [7.72, 6.2, 7.69], [4.45, 11.4, 7.33]], "Si": [[12.54, 9.95, 5.36], [12.36, 9.43, 14.16], [6.71, 8.11, 3.12], [7.02, 5.35, 1.93], [2.17, 5.99, 5.81], [9.83, 11.19, 5.22], [9.8, 8.46, 11.68], [13.22, 5.98, 0.13], [1.72, 6.17, 14.32]]}}, "density": {"method": "The volume that VASP's r²SCAN+rVV10 gave after the learned potential's quench.", "known_error": "It was about 4% under the measured density in 32 chalcogenide glasses and films.", "g_per_cm3": 5.08}, "thermal_conductivity": {"method": "Calculated by the harmonic theory of Allen and Feldman, in r²SCAN+rVV10 without spin, by our plane-wave PAW DFT code. That relaxed the cell's atoms again at its volume, to 0.003 eV/Å, and found its force constants by perturbation theory, at 300 eV and Γ. They were interpolated to 4×4×4 wavevectors, with the long-ranged forces of the Born charges. A mode's diffusivity sums its couplings to the others by the heat flux, and we gave that sum's delta function a Gaussian's standard deviation of 0.4 meV, which is four spacings of the lower half of the modes. The modes have Bose–Einstein statistics, and the structure is frozen at every temperature. Anharmonicity, the long free paths of sound waves, any electrons' heat and a film's interfaces are left out.", "known_error": "It usually reads low, and it failed its check on changes. For about 35 chalcogenide glasses and films at room temperature, it gave a median of about 0.75 of the measured value, and 0.6 to 1.15 for eight in ten. Most bulk selenides read about 0.7, as did Ge₂Sb₂Te₅, the best-measured film, while one laboratory's films and two Te-rich glasses mostly read high. It followed the changes among bulk Ge–Ga–Se glasses, but among like tellurides it did worse than assuming none. Other temperatures are unchecked, and many such glasses soften or crystallise below 600 K.", "at_300_k_w_per_m_k": 0.144, "along_x_y_and_z_at_300_k_w_per_m_k": [0.16, 0.148, 0.125], "by_temperature_w_per_m_k": {"100 K": 0.133, "150 K": 0.14, "200 K": 0.142, "250 K": 0.144, "300 K": 0.144, "400 K": 0.145, "500 K": 0.146, "600 K": 0.146}}, "dielectric_response": {"method": "Perturbation theory in r²SCAN+rVV10 by our DFT code, on one shifted k-point, with the ions' part from the harmonic modes at Γ. One soft mode can dominate that part in a cell.", "known_error": "These weren't checked against measurements, and defect levels in a quenched cell's gap can inflate them. In 99 chalcogenide cells the electronic constant was a median 6% above that of a method in VASP, and the static one 9%. In this cell, the program warned that the k-points may be too few for this response.", "electronic_dielectric_constant": 14.6, "static_dielectric_constant": 19.8, "mean_born_charges_e": {"As": -0.33, "Sb": 1.08, "Se": -1.92, "Si": 2.47}}, "run_times": ["r²SCAN+rVV10 relaxation, perturbation theory with a field and Allen–Feldman sums in our DFT code (102 atoms): 1,046 s on 16 vCPUs (AMD EPYC)."]}